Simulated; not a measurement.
{"formula": "Sr2MgPtO6", "space_group": "R-3", "property": "electric field gradients and quadrupole couplings", "method": {"name": "r²SCAN", "program": "dft", "known_error": "In our tests on 74 crystals, none a known magnet or with a U, 83 quadrupole couplings lay typically 10% from the measured ones, but small ones can be far off, and in four salts with nearly degenerate d orbitals Fe's Mössbauer splittings were mostly 1.6 to 3 times too large."}, "notes": ["The gradients are for atoms at rest. Vzz is the tensor's principal value of largest size. A coupling is the size of eQVzz/h, for the isotope's tabulated quadrupole moment Q (Stone, IAEA, INDC(NDS)-0833, 2021).", "Spin–orbit coupling is left out, which can move the gradients at and beside Pt. In our tests it moved some heavy elements' by next to nothing, and Bi's in Bi₂Se₃ by over half.", "The gradients are those of the magnetic state, whose order, uneven filling of the orbitals or slight distortion can give a site a gradient or an asymmetry that the structure's symmetry forbids. Where it makes a site's atoms differ, the largest is given. An NQR line leaves out the hyperfine field of that order, which would split it.", "The remaining notes are on the crystal's structure and ground state.", "Without a U, r²SCAN can turn an insulating oxide or halide with moments into a metal.", "The magnetic orders were compared without spin–orbit coupling, which is strong on Pt, and can change which is lowest.", "r²SCAN can give a metal moments that are too large, or that the real one lacks, and can choose the wrong order."], "caution": "Some of these results are doubtful; see the notes after them.", "values": {"sites": {"Sr": {"Vzz_1e21_V_per_m2": 1.83, "asymmetry": 0.0, "isotope": "87Sr", "quadrupole_coupling_size_MHz": 13.5, "highest_NQR_line_MHz": 2.25}, "Mg": {"Vzz_1e21_V_per_m2": 0.14, "asymmetry": 0.0, "Vzz_axis": "along c", "isotope": "25Mg", "quadrupole_coupling_size_MHz": 0.653, "highest_NQR_line_MHz": 0.196}, "Pt": {"Vzz_1e21_V_per_m2": null}, "O": {"Vzz_1e21_V_per_m2": 10.3, "asymmetry": 0.08, "isotope": "17O", "quadrupole_coupling_size_MHz": 6.38, "highest_NQR_line_MHz": 1.91}}}, "structure": {"cell": {"a": 5.608, "c": 13.559}, "sites": [["Sr", "6c", 0, 0, 0.25], ["Mg", "3a", 0, 0, 0], ["Pt", "3b", 0, 0, 0.5], ["O", "18f", 0.0088, 0.4626, 0.2485]], "relaxed_in": "r²SCAN", "starting_structure": "a calculated one from the Open Quantum Materials Database"}, "ground_state": {"method": "r²SCAN", "program": "dft", "energy_above_hull_meV_per_atom": 0, "magnetic_order": "ferromagnetic", "kind_of_order_is_decided_in_this_method": false}, "notes_on_the_results": {"notes": ["In 10²¹ V/m², Vzz comes out as −0.07 (asymmetry 0.00) at Pt. That isn't given as a value, since it's what is left of large parts that cancel, on which our codes have disagreed.", "At Sr and O, a coarser mesh of k-points may change the gradient by up to a quarter, or by 0.04 × 10²¹ V/m² where it is small.", "The remaining notes are on the crystal's structure and ground state.", "The magnetic order is undecided, since the lowest states are too close to rank with confidence.", "By the formula's charges, its Pt has four 5d electrons, and in an octahedron spin–orbit coupling usually leaves such an ion with no moment (J = 0). So the real crystal may well have no moments on Pt, and no order of them. In our tests K₂OsBr₆ and Ba₂YIrO₆ kept their moments even with the coupling, though both are really non-magnetic (Warzanowski et al., doi:10.1103/PhysRevB.108.125120, 2023; and Hammerath et al., arXiv:1707.06027, 2017)."]}, "run_times": {"this_property": ["r²SCAN single point with electric field gradients, 2 runs (10 atoms, spin-polarised): 36 s (12×12×12 k-mesh) and 63 s (15×15×15 k-mesh) on 16 vCPUs (AMD EPYC)."]}}